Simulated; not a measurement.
{"formula": "Mg3In4Bi5", "space_group": "C2/m", "property": "optical response and colour of a metal", "method": {"name": "r²SCAN+rVV10", "program": "dft", "known_error": "In our tests on 21 metals, its reflectance near 633 nm missed the measured one by 4 percentage points in the median, but by 19 to 28 in copper, TiN and AuAl₂, and in an earlier test by 38 in VN."}, "notes": ["The spectrum is that of independent particles, without local fields or spin–orbit coupling. The free electrons' damping isn't calculated, but taken as 0.1 eV. The transitions between bands are smeared by 0.1 eV, and their lifetimes, which would smooth peaks and dips, are left out.", "A reflectance is a flat surface's at normal incidence, and the colour is that of its mirror reflection in daylight. They and ε are means over polarisations. The film is free-standing and has that mean ε, and the sunlight is AM1.5G. The sphere is far smaller than the wavelength, and a value for a range is a mean over photon energy.", "The lowest plasmon is taken as the first energy at which ε₁ rises through zero with an ε₂ under 2, or under 5 if that zero is sharp. The strongest peak of energy loss can lie far higher. Over 8 eV ε₁ often grazes zero, so the plasmon can be many eV wide, and another zero could have counted. Its energy hasn't been tested against measurement."], "structure": {"cell": {"a": 17.728, "b": 5.547, "c": 7.424, "beta": 110}, "sites": [["Mg", "2a", 0, 0, 0], ["Mg", "4i", 0.2357, 0, 0.6246], ["In", "4i", 0.3388, 0, 0.0683], ["In", "4i", 0.4011, 0, 0.5432], ["Bi", "2b", 0, 0.5, 0], ["Bi", "4i", 0.0764, 0, 0.68], ["Bi", "4i", 0.1923, 0, 0.2004]], "relaxed_in": "r²SCAN+rVV10", "starting_structure": "a calculated one from the Alexandria database"}, "values": {"unscreened_plasma_energy_of_free_electrons_eV": 3.74, "least_unscreened_plasma_energy_over_polarisations_eV": 3.17, "polarisation_of_plasmon_and_onset": "in the direction in which the crystal conducts best", "lowest_plasmon_eV": 12.08, "interband_onset_eV": null, "reflectance_percent": {"450 nm": 66, "550 nm": 66, "633 nm": 65, "650 nm": 65}, "permittivity_at_633_nm": {"ε1": -8.4, "ε2": 29}, "interband_ε2": {"0.5 eV": 82, "0.75 eV": 63, "1 eV": 49, "1.25 eV": 45, "1.5 eV": 39, "2 eV": 28, "3 eV": 15, "5 eV": 4.2}, "plasmonic_quality_−ε1/ε2_at_633_nm": 0.29, "colour_CIELAB": {"L*": 85, "a*": -1, "b*": -1, "C*": 1}, "sunlight_absorbed_by_an_opaque_piece_percent": 33, "daylight_through_a_10_nm_film_percent": 15, "width_of_hyperbolic_range_eV": 0.0, "absorption_of_a_small_sphere_in_water_um2_per_um3": {"400 to 700 nm": 11, "700 to 1350 nm": 3.5}, "mean_interband_ε2_from_800_to_2500_nm": 54}, "ground_state": {"method": "r²SCAN+rVV10", "program": "dft", "energy_above_hull_meV_per_atom": 113, "magnetic_order": "none"}, "notes_on_the_results": {"notes": ["The free electrons' plasma energy is 3.74 eV (4.3 along b, 3.6 at 10° from c and 3.2 nearly perpendicular to the bc plane). The plasmon is given for light polarised in the direction in which the crystal conducts best. With the transitions between bands, the lowest plasmon lies at 12.08 eV, where that polarisation's ε₁ rises through zero and ε₂, with the free electrons' part, is 0.42.", "For light polarised in the direction in which the crystal conducts best, the ε₂ of the transitions between bands is already over 1 at 0.3 eV, the lowest energy that is looked at, so no onset is given. A clear window, in which it stays under 1 just above the plasmon, is looked for only where the plasmon lies under 5 eV.", "At 633 nm, by axis, ε is −15 + 30i nearly perpendicular to the ab plane, −9.6 + 29i along b and −0.52 + 28i at 3° from a. Depending on the polarisation, the reflectance runs from 59 to 70%, a contrast of 11 points.", "The absorption of a small sphere of it in water has no strong, clear peak between 0.5 and 5 eV, but rises to 98 μm² per μm³ by 5 eV. The sphere's plasmon needs ε₁ near −3.5 and a small ε₂.", "From 0.94 eV to 1.76 eV, ε₁ is negative for one polarisation and positive for another, and that is the widest of several such stretches. But to count as hyperbolic it has to be larger in size than ε₂ in both, and no such range is 0.05 eV wide. Within that stretch it comes nearest at 1.28 eV, where ε is −9.8 + 51i at 49° from c and 4.9 + 36i at 29° from a.", "The remaining notes are on the crystal's structure and ground state.", "The crystal's relaxation began in space group P-1 with 12 atoms in the primitive cell, and ended within 0.03 Å of the higher symmetry of space group C2/m."]}, "run_times": {"this_property": ["r²SCAN+rVV10 single point with independent-particle optics (12 atoms, 200 k-points, 100-point k-mesh for the optics, 174 bands, k·p interpolation between the k-points): 2.8 min on 16 vCPUs (Intel Xeon)."]}}